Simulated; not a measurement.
{"formula": "CsHgIn2Br8", "space_group": "R-3", "property": "orbital make-up of the electronic states", "method": {"name": "r²SCAN+rVV10, with Löwdin's projections of the states", "program": "our DFT code", "known_error": "In our tests on 61 crystals, our DFT code and VASP agreed within 0.05 eV on a centre and 1 point on a share nine times in ten, but another choice of orbitals often changes a share by 10 to 60% of itself, and typically moves a centre by 0.1 eV, or by 0.3 for an early metal's d and 0.7 for a metal's p."}, "notes": ["Our DFT code projects the states on free atoms' orbitals, made orthogonal by Löwdin's method, and our own script averages over energy, so counts and shares are approximate.", "A shell's centre is the mean energy of the middle 80% of its filled states, over all its element's atoms, and its marks are the means around their 10% and 90% points. Its count includes its share of the bonds, so a formally empty shell has one too.", "Energies are from the valence-band top, and states are counted down to −17 eV. A shell may have gaps between its marks, so its centre is a mean and needn't be a level. Weight in a distant band can pull a mark far out, and the centre too.", "The shares of the highest filled and the lowest empty state are means over any states that are degenerate with them. Those within 0.3 eV can differ, since a flatter band nearby can outweigh that state.", "The empty d shell of Cs isn't projected on, so the other atoms' shares take in part of that weight.", "These states are calculated without spin–orbit coupling, which would split Br 4p, Cs 5p, Hg 5d and In 5p.", "The remaining notes are on the crystal's structure and ground state.", "r²SCAN+rVV10 can choose the wrong magnetic order, or give one to a crystal that really has none."], "caution": "Some of these results are doubtful; see the notes after them.", "structure": {"cell": {"a": 7.064, "c": 29.389}, "sites": [["Cs", "3a", 0, 0, 0], ["Hg", "3b", 0, 0, 0.5], ["In", "6c", 0, 0, 0.2524], ["Br", "6c", 0, 0, 0.3381], ["Br", "18f", 0.0147, 0.3092, 0.8923]], "relaxed_in": "r²SCAN+rVV10", "starting_structure": "a calculated one from the Alexandria database"}, "values": {"filled_shells": {"Cs 5p": {"electrons_per_atom": 6.0, "centre_eV": -8.24, "lower_mark_eV": -8.3, "upper_mark_eV": -8.2}, "Hg 5d": {"electrons_per_atom": 10.0, "centre_eV": -6.0, "lower_mark_eV": -6.3, "upper_mark_eV": -5.5}, "In 5s": {"electrons_per_atom": 0.9, "centre_eV": -7.37, "lower_mark_eV": -15.6, "upper_mark_eV": -5.6}, "In 5p": {"electrons_per_atom": 1.5, "centre_eV": null, "lower_mark_eV": null, "upper_mark_eV": -3.1}, "Br 4p": {"electrons_per_atom": 5.4, "centre_eV": -2.93, "lower_mark_eV": -4.9, "upper_mark_eV": -2.0}}, "shares_within_0.3_eV_of_the_valence_band_top_percent": {"Br 4p": 39, "In 5p": 3, "In 5s": 2, "the rest": 57}, "shares_within_0.3_eV_of_the_conduction_band_bottom_percent": {"Br 4p": 32, "In 5p": 3, "In 5s": 2, "the rest": 62}, "shares_of_the_highest_filled_state_percent": {"Br 4p": 40, "In 5p": 3, "the rest": 57}, "shares_of_the_lowest_empty_state_percent": {"Br 4p": 32, "In 5p": 3, "In 5s": 2, "the rest": 62}}, "ground_state": {"method": "r²SCAN+rVV10", "program": "our DFT code", "energy_above_hull_meV_per_atom": 111, "magnetic_order": "antiferromagnetic"}, "notes_on_the_results": {"notes": ["Part of In 5p lies far down, among the s bands, which pull its lower mark down to −15.8 eV, and can pull its centre too, which comes out at −7.14 eV, so neither is given as a value.", "The highest energy at which Cs 5p holds most of the states is −8.22 eV, and the next band begins 1.60 eV above that.", "The rest of the states lies in shells that aren't named, such as most elements' outer s, or in no orbital, as between the atoms. At the valence-band top and conduction-band bottom it is so large that the named shells are a poor description. Most metals' empty p shells aren't projected on, so their neighbours' counts and shares take in part of that weight.", "The remaining notes are on the crystal's structure and ground state.", "In r²SCAN+rVV10, a gap as narrow as this crystal's is often half the real one, or less."]}, "run_times": {"this_property": ["Our DFT code, r²SCAN+rVV10 single point with density of states (24 atoms, 45 k-points, 270-point k-mesh for the density of states, spin-polarised): 4.2 min on 16 vCPUs (Intel Xeon)."]}}